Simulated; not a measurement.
{"formula": "PdP2O6", "space_group": "Pmna", "property": "Bader charges", "method": {"name": "r²SCAN, with Bader's analysis of the density", "program": "our DFT code", "known_error": "In our tests on over 100 crystals, our DFT code's and VASP's mean charges of an element differed by 0.01 e in the median, and by about 0.3 e at most, in perchlorates, where our DFT code's match a calculation with all the electrons."}, "notes": ["Sites are numbered by element in the order of the structure's list, and are given only where an element's atoms differ by 0.05 e or more.", "A Bader charge is not an oxidation state: in a salt it's usually smaller, and in an alloy it also counts how the atoms share the space.", "Our own script averages the atoms' charges, and gives any maximum of the density on a bond between two like atoms of a non-metal or metalloid to those atoms.", "The remaining notes are on the crystal's structure and ground state.", "In our tests on compounds of Rh, Ir, Pd, Pt or Au with oxygen or a halogen, the gap in r²SCAN was typically 30 to 50% narrower than HSE06's, which may itself be too wide."], "structure": {"cell": {"a": 12.495, "b": 4.582, "c": 4.271}, "sites": [["Pd", "2a", 0, 0, 0], ["P", "4f", 0.1722, 0.5, 0], ["O", "4g", 0.25, 0.3523, 0.25], ["O", "8i", 0.1135, 0.2642, 0.8287]], "relaxed_in": "r²SCAN", "starting_structure": "a measured one from the Crystallography Open Database"}, "values": {"mean_charges_e": {"Pd": 1.07, "P": 3.87, "O": -1.47}, "charges_of_unlike_sites_e": {"O1": -1.58, "O2": -1.41}, "mean_basin_volumes_Å3": {"Pd": 20.6, "P": 2.9, "O": 15.9}}, "ground_state": {"method": "r²SCAN", "program": "our DFT code", "energy_above_hull_meV_per_atom": 0, "magnetic_order": "none"}, "run_times": {"this_property": ["Our DFT code, r²SCAN single point with Bader charges (18 atoms, 168 k-points): 22 s on 4 vCPUs (AMD EPYC)."]}}